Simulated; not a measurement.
{"formula": "LaYZn2Ge2", "space_group": "P6_3/mmc", "property": "orbital make-up of the electronic states", "method": {"name": "r²SCAN, with Löwdin's projections of the states", "program": "our DFT code", "known_error": "In our tests on 61 crystals, our DFT code and VASP agreed within 0.05 eV on a centre and 1 point on a share nine times in ten, but another choice of orbitals often changes a share by 10 to 60% of itself, and typically moves a centre by 0.1 eV, or by 0.3 for an early metal's d and 0.7 for a metal's p."}, "notes": ["Our DFT code projects the states on free atoms' orbitals, made orthogonal by Löwdin's method, and our own script averages over energy, so counts and shares are approximate.", "A shell's centre is the mean energy of the middle 80% of its filled states, over all its element's atoms, and its marks are the means around their 10% and 90% points. Its count includes its share of the bonds, so a formally empty shell has one too.", "In our tests against measurement (in arXiv:1505.05245 and arXiv:2007.11150), r²SCAN put the d states of Zn and Cd 1.6 to 3.2 eV too high.", "Energies are from the Fermi level, and states are counted down to −12 eV, or −17 for La 5d, Y 4d, Zn 3d, Ge 4s and Ge 4p. A shell may have gaps between its marks, so its centre is a mean and needn't be a level. Weight in a distant band can pull a mark far out, and the centre too.", "Densities of states are of both spins, and are converged to about 5%, except beside narrow peaks and in dips. Those at the Fermi level are averaged over about 0.1 eV, so beside a steep edge they take in its tail.", "The rest of the states lies in shells that aren't named, such as most elements' outer s, or in no orbital, as between the atoms. Most metals' empty p shells aren't projected on, so their neighbours' counts and shares take in part of that weight.", "The d shells of La and Y are wide enough to take in part of the neighbours' states, so their weight in the filled states and at the Fermi level can be too high.", "The f shell of La is empty in the free atom, so its count is mixed in from other states, and its weight in the filled states and at the Fermi level depends much on the projection."], "values": {"filled_shells": {"La 5d": {"electrons_per_atom": 2.2, "centre_eV": -2.45, "lower_mark_eV": -7.8, "upper_mark_eV": -0.6}, "La 4f": {"electrons_per_atom": 0.2, "centre_eV": -1.67, "lower_mark_eV": -5.2, "upper_mark_eV": -0.4}, "Y 4d": {"electrons_per_atom": 2.4, "centre_eV": -2.34, "lower_mark_eV": -7.2, "upper_mark_eV": -0.6}, "Zn 3d": {"electrons_per_atom": 9.9, "centre_eV": -7.67, "lower_mark_eV": -7.9, "upper_mark_eV": -7.4}, "Ge 4s": {"electrons_per_atom": 1.4, "centre_eV": -8.72, "lower_mark_eV": -9.8, "upper_mark_eV": -4.8}, "Ge 4p": {"electrons_per_atom": 3.5, "centre_eV": -2.47, "lower_mark_eV": -5.5, "upper_mark_eV": -1.1}}, "states_at_the_fermi_level_per_eV_per_atom": 0.17, "mean_states_per_eV_per_atom_in_ranges_from_the_fermi_level": {"−1.5 to 0 eV": 0.47, "−0.3 to 0 eV": 0.16, "0 to 0.3 eV": 0.21, "0 to 1.5 eV": 0.35}, "shares_at_the_fermi_level_percent": {"La 5d": 41, "Y 4d": 28, "Ge 4p": 15, "La 4f": 3, "Zn 3d": 1, "Ge 4s": 1, "the rest": 10}, "states_at_the_fermi_level_per_eV_per_atom_of_its_element": {"La 5d": 0.42, "La 4f": 0.036, "Y 4d": 0.29, "Zn 3d": 0.008, "Ge 4s": 0.003, "Ge 4p": 0.08}}, "structure": {"cell": {"a": 4.26, "c": 16.469}, "sites": [["La", "2a", 0, 0, 0], ["Y", "2b", 0, 0, 0.25], ["Zn", "4f", "1/3", "2/3", 0.1542], ["Ge", "4f", "1/3", "2/3", 0.6203]], "relaxed_in": "r²SCAN", "starting_structure": "a calculated one from the Open Quantum Materials Database"}, "ground_state": {"method": "r²SCAN", "program": "our DFT code", "energy_above_hull_meV_per_atom": 0, "magnetic_order": "none"}, "notes_on_the_results": {"notes": ["Within 1.5 eV of the Fermi level the density of states, per eV and atom and averaged over about 0.1 eV, is highest (1.00) at the upper end of that range. Within 1.5 eV of the Fermi level it is lowest (0.16) at −0.15 eV."]}, "run_times": {"this_property": ["Our DFT code, r²SCAN single point with density of states (12 atoms, 300 k-points, 1,296-point k-mesh for the density of states): 21 s on 16 vCPUs (AMD EPYC)."]}}